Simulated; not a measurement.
{"formula": "SrTi2O5", "space_group": "C2", "property": "surface energy and band edges", "of": {"face": "(0 0 1)", "terminations": ["half a plane of Sr, with O at 0.65 Å beneath it as cut", "half a plane of Sr, with O at 0.64 Å beneath it as cut"]}, "method": {"name": "r²SCAN on a slab, with HSE06 for the band edges that are marked so", "program": "dft", "known_error": "In our tests on ten faces, ionisation energies were on average 0.4 eV off in HSE06 and 0.8 in r²SCAN, and up to 1.1 and 1.7 too low (MgO), and seven faces' affinities 0.3 and 0.4 eV off on average, and up to 0.9 and 1.2; the surface energy is untested."}, "notes": ["The cut leaves half of one plane on each side, and a face that ends in a whole plane can have very different values.", "The cut breaks 18.6 Sr–O (2.62 to 2.96 Å) and 12.4 Ti–O (2.17 to 2.45 Å) bonds per nm², for the two new faces together.", "The slab's two sides differ, so its energy and stress are their means, and any pair of numbers is in the order of the terminations.", "The slab is bare and stoichiometric. A learned potential (PET-OMat) chose its cut and starting positions, from which r²SCAN relaxed it, with its middle held. A reconstruction may have been missed.", "The remaining notes are on the crystal's structure and ground state.", "The gap in r²SCAN is typically 20 to 30% too narrow, by our tests."], "values": {"mean_surface_energy_J_per_m2": 0.82, "ionisation_energy_eV": [4.76, 4.78], "electron_affinity_eV": [2.31, 2.33], "ionisation_energy_hse06_eV": [5.42, 5.44], "electron_affinity_hse06_eV": [1.87, 1.89], "mean_tensile_surface_stress_averaged_over_directions_N_per_m": 1.5, "outer_atoms_move_out_from_slab_middle_A": [{"Sr": -0.36}, {"Sr": -0.36}]}, "structure": {"cell": {"a": 16.694, "b": 3.867, "c": 9.293, "beta": 102.14}, "sites": [["Sr", "2a", 0, 0, 0], ["Sr", "4c", 0.1409, 0.0014, 0.5013], ["Ti", "4c", 0.0384, 0.5237, 0.7088], ["Ti", "4c", 0.162, 0.4955, 0.1957], ["Ti", "4c", 0.2068, 0.4926, 0.8715], ["O", "2b", 0, 0.4898, 0.5], ["O", "4c", 0.0356, 0.9899, 0.7093], ["O", "4c", 0.0512, 0.4913, 0.1911], ["O", "4c", 0.1095, 0.4956, 0.9291], ["O", "4c", 0.154, 0.4966, 0.6804], ["O", "4c", 0.1725, 0.9949, 0.1638], ["O", "4c", 0.202, 0.498, 0.3851], ["O", "4c", 0.2356, 0.9942, 0.8964]], "relaxed_in": "r²SCAN", "starting_structure": "a guess, made by putting other elements into another crystal's structure, and relaxing or resizing it with learned potentials", "slab": {"atoms": 144, "thickness_A": 27.3, "surface_cell": {"a": 7.73, "b": 8.57, "gamma": 103.0}}}, "ground_state": {"method": "r²SCAN", "program": "dft", "energy_above_hull_meV_per_atom": 11, "magnetic_order": "none"}, "run_times": {"this_property": ["The learned potential PET-OMat, first guess at the structure, which DFT may not use (24 atoms): 14 s on 4 vCPUs (AMD EPYC).", "The learned potential PET-OMat, screening and relaxations of candidate slabs, 6 runs: from 13 s (at most 128 atoms) to 8.7 min (at most 128 atoms, 1 face) on 16 vCPUs, summing to 24 min.", "r²SCAN single point, 22 runs: from 14 s (48 atoms, 8 k-points, cell with vacuum) to 13 min (216 atoms, 24 k-points, cell with vacuum) on 16 vCPUs, summing to 52 min.", "r²SCAN single point (24 atoms, 54 k-points): 35 s on 4 vCPUs (AMD EPYC).", "r²SCAN relaxation in a fixed cell, 6 runs (cell with vacuum): from 41 s (48 atoms, 10 k-points, 10 steps) to 3.3 min (144 atoms, 6 k-points, 9 steps) on 16 vCPUs (AMD EPYC), summing to 11 min.", "r²SCAN single point with band energies, 3 runs (cell with vacuum): from 1.7 min (72 atoms, 18 k-points, bands at 26 k-points) to 4.2 min (144 atoms, 9 k-points, bands at 20 k-points) on 16 vCPUs (AMD EPYC), summing to 9.6 min.", "r²SCAN single point with band energies, 2 runs (24 atoms, 36 k-points, bands at 1 k-point): 19 to 21 s each on 4 vCPUs (AMD EPYC).", "HSE06 single point with band energies (24 atoms, 36 k-points, bands at 2 k-points): 38 s on 16 vCPUs (AMD EPYC).", "HSE06 single point, 3 runs (cell with vacuum): from 2.2 min (48 atoms, 8 k-points) to 3.2 min (96 atoms, 4 k-points) on 16 vCPUs, summing to 8.6 min.", "Together these used 28 vCPU-hours.", "These runs were for 5 cuts of its faces together."]}}